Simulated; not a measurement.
{"material": "P6₃/mmc Nb₄AlC₃(0001) on I4/mmm WSi₂(001)", "family": "joints between two conductors", "design": {"substrate": "WSi2", "film": "Nb4AlC3", "fit": 1}, "method": "One abrupt interface between two stoichiometric slabs in vacuum, at 0 K, with the film strained to the substrate. Indices are on the axes of each space group's standard setting. Each crystal was relaxed beforehand in r²SCAN+rVV10 in VASP. The learned potential PET-MAD ranked its faces and endings, and with D3 chose the arrangement, and but for magnetic metals and some other magnets set the film's thinning and inner displacements and each slab's far face, which DFT holds as they are. r²SCAN+rVV10 in our DFT code (PAW, 480 eV, dipole correction) relaxed up to 6 Å on each side of the interface, and the same atoms of each slab alone, for up to three pairs of endings. The values are those of the pair with the highest work of separation less the cost of its two cuts, which is the potential's less what the bare slabs gain in DFT.", "check_against_measurements": {"summary": "The works were compared with published values for 30 pairs. The 6 pairs of solid elements, whose values rest on estimated surface energies, were 0.27 J/m² off (root mean square), but the 24 of a metal on a carbide, nitride or boride, mostly measured as liquid drops and then raised by 28% (the median by which the solid metals' calculated surface energies exceed their liquids' measured surface tensions), were 1.3 J/m² too high on average, and their differences hardly beat predicting none (1.15 against 1.26 J/m²). The work functions of 41 faces, nearly all of elements, were 0.31 eV off, and 0.11 eV too low on average. Works between other compounds, and the distance, are unchecked. About a fifth of the library was added after this comparison: most of its magnets, ordered alloys and semimetals, every crystal of over 24 atoms, and those with Pr, Nd or a noble gas.", "properties": {"work of separation": {"bar": "missed, with an error in a change of 1.18 J/m², against a bar of 0.45 and 1.44 for predicting no change", "least_change_taken_as_resolved": "1.45 J/m²"}, "contact potential": {"bar": "missed, with an error in a change of 0.41 eV, against a bar of 0.30 and 0.82 for predicting no change", "least_change_taken_as_resolved": "0.45 eV"}}}, "warnings": ["Nothing tests how far the two crystals would react in time, or whether this interface could be grown. Other faces, endings or oxygen contents can give very different values."], "substrate": {"formula": "WSi2", "space_group": "I4/mmm", "lattice_lengths_A": [3.204, 3.204, 7.795], "face": "(001)", "cells_in_the_ending": 1, "outer_planes_before_relaxing": "Si, W at 1.3 Å, Si at 2.6 Å", "on_the_relaxed_bare_face": "each element's outermost atom lies at a depth of 0.0 Å for Si and 1.2 Å for W", "bare_work_function_eV": 4.61}, "film": {"formula": "Nb4AlC3", "space_group": "P6_3/mmc", "lattice_lengths_A": [3.135, 3.135, 24.262], "face": "(0001)", "cells_in_the_ending": 1, "outer_planes_before_relaxing": "Nb, C at 1.2 Å, Nb at 2.5 Å", "on_the_relaxed_bare_face": "each element's outermost atom lies at a depth of 0.0 Å for Nb, 1.1 Å for C and 9.8 Å for Al", "note": "The lattice lengths are the unstrained crystal's, and the bare levels the strained film's.", "bare_work_function_eV": 4.58}, "fit": "6 cells of Nb₄AlC₃(0001) on 5 of WSi₂(001), with [11-20] along [100], in 51.3 Å² and 93 atoms; the film is strained by +2.2% and −1.7% in the plane and +0.0% along its normal", "values": {"work_of_separation_J_per_m2": 4.5, "shortest_distance_across_A": 2.43, "contact_potential_eV": -0.03}, "standard_errors": {}, "definitions": {"work_of_separation_J_per_m2": "The energy to part the interface into two relaxed slabs, with the film still strained.", "shortest_distance_across_A": "The shortest distance between an atom of the substrate and one of the film.", "contact_potential_eV": "The film's work function less the substrate's, on the bare faces that join."}, "search": ["the learned potential PET-MAD, with D3's dispersion, relaxed 32 placings of 2 pairs of endings, and has a work of separation of 4.76 J/m² for this one", "WSi₂ ends, before relaxing and in one cell of its face, in Si, W at 1.3 Å, Si at 2.6 Å", "Nb₄AlC₃ ends, before relaxing and in one cell of its face, in Nb, C at 1.2 Å, Nb at 2.5 Å"], "other_endings": [], "bonding": "shortest distance across 2.43 Å (Nb–Si, the film's atom first); contacts within 1.17 times their covalent radii and 0.7 Å of both atoms' shortest: Nb–Si 23.4 per nm² at 2.43–3.06 Å, Nb–W 3.9 per nm² at 3.36–3.39 Å", "structure": {"cell_A": [[3.204, 0.0, 0.0], [0.0, 16.018, 0.0], [0.0, 0.0, 35.84]], "symbols": "Si W Si Si W Si Si W Si Si W Si Si W Si Si W Si Si W Si Si W Si Si W Si Si W Si Si W Si Si W Si Si W Si Si W Si Si W Si Al Nb C Nb C Nb C Nb Al Nb C Nb C Nb C Nb Al Nb C Nb C Nb C Nb Al Nb C Nb C Nb C Nb Al Nb C Nb C Nb C Nb Al Nb C Nb C Nb C Nb", "substrate_atoms": 45, "positions_from_the_learned_potential_A": [[1.61, 1.6, 6.86], [0.0, 16.02, 8.14], [1.61, 1.6, 9.39], [0.0, 16.02, 10.69], [1.6, 1.6, 11.98], [0.0, 16.02, 13.26], [1.6, 1.54, 14.54], [0.0, 16.02, 15.87], [1.6, 1.72, 17.08], [1.61, 4.8, 6.86], [0.0, 3.2, 8.14], [1.61, 4.8, 9.39], [0.0, 3.2, 10.69], [1.6, 4.81, 11.98], [0.0, 3.2, 13.24], [1.6, 4.82, 14.6], [0.0, 3.13, 15.73], [1.6, 4.36, 17.11], [1.61, 8.01, 6.86], [0.0, 6.41, 8.14], [1.61, 8.01, 9.39], [0.0, 6.41, 10.69], [1.6, 8.01, 11.98], [0.0, 6.41, 13.32], [1.6, 8.0, 14.7], [3.2, 6.35, 15.99], [1.6, 8.03, 17.2], [1.61, 11.21, 6.86], [0.0, 9.61, 8.14], [1.61, 11.21, 9.39], [0.0, 9.61, 10.69], [1.6, 11.21, 11.98], [0.0, 9.6, 13.31], [1.6, 11.21, 14.59], [3.2, 9.68, 15.98], [1.61, 11.63, 17.09], [1.61, 14.41, 6.86], [0.0, 12.81, 8.14], [1.61, 14.41, 9.39], [0.0, 12.81, 10.69], [1.6, 14.42, 11.98], [0.0, 12.82, 13.24], [1.6, 14.48, 14.54], [0.0, 12.89, 15.73], [1.6, 14.3, 17.09], [1.61, 7.24, 28.98], [0.0, 8.11, 26.78], [0.0, 6.32, 25.6], [1.6, 7.2, 24.3], [0.0, 8.06, 23.02], [0.0, 6.27, 21.71], [1.6, 7.21, 20.48], [0.0, 8.02, 19.23], [0.01, 4.57, 28.98], [1.6, 5.44, 26.78], [1.6, 3.65, 25.6], [0.0, 4.53, 24.3], [1.61, 5.38, 23.0], [1.6, 3.6, 21.62], [0.0, 4.51, 20.32], [1.6, 5.5, 19.25], [1.61, 1.9, 28.98], [0.0, 2.77, 26.78], [0.0, 0.98, 25.6], [1.6, 1.86, 24.3], [0.0, 2.71, 22.95], [0.0, 0.93, 21.56], [1.6, 1.84, 20.28], [0.0, 2.77, 19.05], [0.01, 15.25, 28.98], [1.6, 0.1, 26.78], [1.6, 14.33, 25.6], [0.0, 15.21, 24.3], [1.61, 0.06, 22.93], [1.61, 14.29, 21.57], [0.0, 15.12, 20.21], [1.6, 0.03, 19.05], [1.61, 12.58, 28.98], [0.0, 13.45, 26.78], [0.0, 11.66, 25.6], [1.6, 12.54, 24.3], [0.0, 13.43, 22.96], [0.0, 11.65, 21.65], [1.6, 12.43, 20.31], [0.0, 13.26, 19.06], [0.01, 9.91, 28.98], [1.6, 10.78, 26.78], [1.6, 8.99, 25.6], [0.0, 9.87, 24.3], [1.61, 10.77, 23.0], [1.61, 8.94, 21.73], [0.0, 9.8, 20.44], [1.6, 10.55, 19.25]], "relaxed_positions_A": [[1.61, 1.6, 6.86], [0.0, 16.02, 8.14], [1.61, 1.6, 9.39], [0.0, 16.02, 10.69], [1.6, 1.6, 11.98], [0.0, 16.02, 13.28], [1.6, 1.54, 14.56], [-0.0, 16.02, 15.92], [1.6, 1.72, 17.11], [1.61, 4.8, 6.86], [0.0, 3.2, 8.14], [1.61, 4.8, 9.39], [0.0, 3.2, 10.69], [1.6, 4.81, 11.98], [-0.0, 3.2, 13.26], [1.6, 4.82, 14.6], [0.0, 3.13, 15.78], [1.6, 4.44, 17.11], [1.61, 8.01, 6.86], [0.0, 6.41, 8.14], [1.61, 8.01, 9.39], [0.0, 6.41, 10.69], [1.6, 8.01, 11.98], [-0.0, 6.42, 13.33], [1.6, 8.0, 14.69], [3.2, 6.36, 15.99], [1.6, 8.01, 17.21], [1.61, 11.21, 6.86], [0.0, 9.61, 8.14], [1.61, 11.21, 9.39], [0.0, 9.61, 10.69], [1.6, 11.21, 11.98], [-0.0, 9.6, 13.33], [1.6, 11.2, 14.6], [3.2, 9.65, 15.98], [1.6, 11.56, 17.09], [1.61, 14.41, 6.86], [0.0, 12.81, 8.14], [1.61, 14.41, 9.39], [0.0, 12.81, 10.69], [1.6, 14.42, 11.98], [-0.0, 12.82, 13.26], [1.6, 14.48, 14.57], [0.0, 12.89, 15.78], [1.6, 14.29, 17.13], [1.61, 7.23, 29.04], [0.0, 8.1, 26.83], [0.0, 6.31, 25.66], [1.6, 7.19, 24.36], [0.0, 8.07, 23.06], [0.0, 6.27, 21.74], [1.6, 7.2, 20.52], [0.0, 8.05, 19.28], [0.01, 4.56, 29.04], [1.6, 5.43, 26.83], [1.6, 3.64, 25.66], [0.0, 4.52, 24.36], [1.6, 5.38, 23.05], [1.6, 3.61, 21.69], [0.0, 4.5, 20.4], [1.6, 5.46, 19.33], [1.61, 1.89, 29.04], [0.0, 2.76, 26.83], [0.0, 0.97, 25.66], [1.6, 1.85, 24.36], [0.0, 2.71, 23.02], [0.0, 0.93, 21.62], [1.6, 1.85, 20.37], [0.0, 2.79, 19.12], [0.01, 15.24, 29.04], [1.6, 0.09, 26.83], [1.6, 14.32, 25.66], [0.0, 15.2, 24.36], [1.6, 0.06, 23.0], [1.6, 14.3, 21.63], [0.0, 15.14, 20.29], [1.6, 0.05, 19.14], [1.61, 12.57, 29.04], [0.0, 13.44, 26.83], [0.0, 11.65, 25.66], [1.6, 12.53, 24.36], [0.0, 13.42, 23.02], [0.0, 11.64, 21.69], [1.6, 12.45, 20.39], [0.0, 13.32, 19.14], [0.01, 9.9, 29.04], [1.6, 10.77, 26.83], [1.6, 8.98, 25.66], [0.0, 9.86, 24.36], [1.6, 10.76, 23.05], [1.6, 8.95, 21.75], [0.0, 9.82, 20.47], [1.6, 10.59, 19.31]], "largest_force_eV_per_A": 0.061}, "run_times": ["structure search with the learned potential PET-MAD and D3 (93 atoms): 131 s on 16 vCPUs (AMD EPYC).", "r²SCAN+rVV10 relaxation of a slab in our DFT code, 3 runs (45 to 93 atoms): 48 to 387 s each on 16 vCPUs (AMD EPYC, Intel Xeon).", "r²SCAN+rVV10 single point of a slab in our DFT code, 3 runs (45 to 93 atoms): 24 to 209 s each on 16 vCPUs (Intel Xeon)."]}